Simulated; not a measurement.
{"formula": "LaAuO", "space_group": "P4/nmm", "property": "point defect", "of": {"defect": "Au vacancy"}, "method": {"name": "r²SCAN supercell at one k-point, searched from several starting structures in PBEsol, corrected for its size, and set against HSE06's band edges", "program": "VASP 6.6.1, with our DFT code for the band edges and the permittivity, and pydefect 0.10.1 for the correction"}, "notes": ["Charges from +3 to −1 were calculated, in a supercell of 48 atoms whose images lie 11.1 Å apart. There, at one mean-value k-point, away from Γ, VASP relaxed eleven defect structures with PBEsol, and then, with r²SCAN, the best at each charge that the defect held. A relaxation stops, often at its first step in the second functional, once it is predicted to gain under 4 meV more in the first or 8 meV in the second, and that gain is counted. One that runs out of steps may have up to 50 meV left. The size correction (after Kumagai and Oba) uses a static permittivity of 19 to 27 by axis."], "caution": "Some of these results are doubtful; see the notes after them.", "values": {"stable_charges": null, "transition_levels": null, "formation_energy_with_fermi_level_at_valence_band_top_eV": null, "formation_energy_with_fermi_level_in_mid_gap_eV": null}, "structure": {"origin_choice": 2, "cell": {"a": 4.05, "c": 7.562}, "sites": [["La", "2c", 0.25, 0.25, 0.1633], ["Au", "2c", 0.25, 0.25, 0.587], ["O", "2a", 0.75, 0.25, 0]], "relaxed_in": "r²SCAN", "starting_structure": "a calculated one, made by putting other elements into a structure from the Materials Project or the Crystallography Open Database and relaxing it with the learned potential PET-OMat"}, "ground_state": {"method": "r²SCAN", "program": "our DFT code", "energy_above_hull_meV_per_atom": 0, "magnetic_order": "none"}, "notes_on_the_results": {"notes": ["The perfect crystal gains by a distortion that a defect or a carrier set off in another calculation, so it is probably unstable at 0 K, and these numbers are for the undistorted form.", "The band edges are HSE06's, by our DFT code, 0.4 eV apart. Aligned by the mean electrostatic potential, HSE06's valence-band top lies 0.01 eV below r²SCAN's, and its conduction-band bottom 0.12 eV below r²SCAN's, whose gap is 0.49 eV with the supercell's settings. These values leave out spin–orbit coupling, which narrows the ground state's gap by 0.04 eV. Unless it is said below, a deep level stays put while those edges move, so its depth changes by that edge's shift.", "The defect's levels aren't settled, since at a charge of +3 the whole cell rearranged. Started from the same rearrangement, the perfect supercell gains nothing that matters in PBEsol, so the rearrangement is the defect's own, and reaches too far for this cell.", "The study goes on without counting those runs of the defect, so none of the numbers below is settled. As the Fermi level rises through the gap, the defect's charge goes from +1 to 0. (+1/0) is shallow: no deeper state of its electron was found, and a hydrogen-like model with a calculated band mass of 0.38 free-electron masses binds it by under 0.01 eV.", "At a charge of +1, its 4 nearest Au (at first 3.15 Å away) move about 0.05 Å outwards, its 5 nearest La (at first 3.20 to 3.43 Å away) move about 0.05 Å outwards, and its 4 nearest O (at first 3.72 Å away) move about 0.05 Å inwards.", "Formation energy, not settled: −0.45 eV with the Fermi level in mid-gap (−0.63 eV at the valence-band top and −0.27 eV at the conduction-band bottom), under the conditions of growth that favour the defect most, with a chemical potential, counted from the element at 0 K, of −0.58 eV for Au, in equilibrium with solid La₂O₃ from the Materials Project and solid LaAu₂ from the Materials Project. Under the conditions that favour it least, it costs 0.45 eV more. Where the energy is below zero, the defect would form until it had moved the Fermi level.", "At a charge of +3 at least one starting structure didn't settle, or rearranged the whole cell, and is left out. Much of the conduction-band bottom lies on La, whose 4f levels r²SCAN misplaces, so the defect's levels are less sure than usual. Not every starting structure settled in the search for a distortion that traps an electron at a charge of +3, so a lower state at a charge of +2 may have been missed.", "These further numbers aren't settled. Another state at a charge of +3 isn't counted, since the whole cell rearranged. If it is counted, then by r²SCAN's own states, at +3 and +1, (+3/+1) lies 0.11 eV above the valence-band top.", "The remaining notes are on the crystal's structure and ground state.", "In r²SCAN, a gap as narrow as this crystal's is often half the real one, or less."], "on_the_method": {"known_error": "This sort of defect wasn't checked systematically, but donors' levels deeper than 0.1 eV were 0.4 eV from measured ones on average, and anion vacancies' 0.6 eV; formation energies were 0.5 eV off for Schottky and Frenkel pairs, nearly all in halides, and a like calculation of neutral oxygen vacancies was 0.8 eV off."}}, "run_times": {"this_property": ["Our DFT code, r²SCAN single point (6 atoms, 64 k-points): 5 s on 4 vCPUs (Intel Xeon 6975P-C).", "Our DFT code, HSE06 single point with band energies (6 atoms, 128 k-points, bands at 3 k-points): 47 s on 16 vCPUs (AMD EPYC).", "Our DFT code, r²SCAN single point with band energies (6 atoms, 144 k-points, bands at 4 k-points): 7 s on 4 vCPUs (AMD EPYC).", "Our DFT code, r²SCAN DFPT Γ-point phonons, permittivity and Born charges with their ground state (6 atoms, 192 k-points, 1,183-point k-mesh for the density and further k-points of its own for the field's response): 78 s on 4 vCPUs (Intel Xeon 6975P-C).", "pydefect, finite-size charge corrections, 12 runs: 2 to 5 s each on 4 vCPUs (AMD EPYC), summing to 32 s.", "Its runs, timed or not, include those on the perfect crystal, and any on an element, but not those behind its hull of competing phases."]}}